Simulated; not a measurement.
{"formula": "Ni2Pt", "space_group": "Pm", "property": "band gap", "method": {"name": "HSE06, without phonons or spin–orbit coupling", "program": "dft", "known_error": "In our tests HSE06 closed several narrow gaps, of up to 0.3 eV, and an optical one of 0.75 eV. A zero can also be false where the real crystal has a lower symmetry."}, "notes": ["The remaining notes are on the crystal's structure and ground state.", "r²SCAN can give a metal moments that are too large, or that the real one lacks, and can choose the wrong order."], "values": {"band_gap_eV": 0.0}, "structure": {"cell": {"a": 5.806, "b": 3.64, "c": 7.392, "beta": 108.8}, "sites": [["Ni", "1a", 0, 0, 0], ["Ni", "1a", 0.0081, 0, 0.51], ["Ni", "1a", 0.3212, 0, 0.8287], ["Ni", "1a", 0.3342, 0, 0.3381], ["Ni", "1a", 0.6669, 0, 0.1784], ["Ni", "1b", 0.0046, 0.5, 0.744], ["Ni", "1b", 0.3299, 0.5, 0.5889], ["Ni", "1b", 0.6621, 0.5, 0.4171], ["Pt", "1a", 0.6673, 0, 0.6559], ["Pt", "1b", 0.0007, 0.5, 0.268], ["Pt", "1b", 0.3283, 0.5, 0.0848], ["Pt", "1b", 0.6678, 0.5, 0.9196]], "relaxed_in": "r²SCAN", "starting_structure": "a calculated one from the Alexandria database"}, "ground_state": {"method": "r²SCAN", "program": "dft", "energy_above_hull_meV_per_atom": 25, "band_gap_eV": 0.0, "band_gap_with_spin_orbit_eV": 0.0, "magnetic_order": "ferromagnetic"}, "notes_on_the_results": {"notes": ["Neither spin has a gap at the Fermi level in HSE06.", "The remaining notes are on the crystal's structure and ground state.", "Another structure of this formula, one from Alexandria in space group Cmcm, lies 18 meV per atom below the crystal."]}, "run_times": {"this_property": ["HSE06 single point with band energies (12 atoms, 120 k-points, bands at 12 k-points, spin-polarised): 6.2 min on 16 vCPUs (Intel Xeon).", "HSE06 single point (12 atoms, 120 k-points, spin-polarised): 6.7 min on 16 vCPUs (Intel Xeon).", "Together these used 3.4 vCPU-hours."]}}